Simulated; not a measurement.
{"formula": "Y5S4", "space_group": "R-3m", "property": "relaxed structure and formation energy", "method": {"name": "r²SCAN", "program": "dft", "known_error": "On compounds other than oxides and halides in our tests, it missed measured formation enthalpies by 0.06 eV per atom and volumes by 1.6% on average. Its competing phases and elements may have used any of our builds. Put on one zero, their energies agreed within 0.13 meV per atom in nine of ten, but about one magnetic run in fifty ended in another state."}, "notes": ["A learned potential took the relaxation's first steps, and DFT finished it. No distortion of lower symmetry was looked for, except any that an order of spins or orbitals brings, so the crystal may be unstable against one.", "The hull is built from a list of measured and predicted phases of these elements, in the same method. Most of those were relaxed by a learned potential and then loosely by DFT, which in a few left the potential's cell as it was.", "In our tests the cohesive energies of 22 transition metals missed by 0.4 eV per atom on average, and a compound carries its elements' errors in proportion.", "The states at the Fermi level are averaged over about 0.1 eV.", "A label such as Y1 counts that element's sites, in the structure's order.", "The formation energy is relative to hcp Y (ferromagnetic in r²SCAN, unlike the real metal; the moments lower that metal by about 40 meV per Y atom) and orthorhombic S₈.", "Our list of phases has no other structure of this formula, so none was compared."], "caution": "Some of these results are doubtful; see the notes after them.", "structure": {"cell": {"a": 3.855, "c": 47.854}, "sites": [["Y", "3a", 0, 0, 0], ["Y", "6c", 0, 0, 0.1971], ["Y", "6c", 0, 0, 0.4019], ["S", "6c", 0, 0, 0.1018], ["S", "6c", 0, 0, 0.2993]], "relaxed_in": "r²SCAN", "before_relaxation": {"source": "a calculated one, made by putting other elements into a structure from the Materials Project or the Crystallography Open Database and relaxing it with the learned potential PET-OMat", "space_group": "R-3m", "cell": {"a": 3.85, "c": 47.822}, "sites": [["Y", "3a", 0, 0, 0], ["Y", "6c", 0, 0, 0.1974], ["Y", "6c", 0, 0, 0.4022], ["S", "6c", 0, 0, 0.102], ["S", "6c", 0, 0, 0.2991]]}}, "values": {"formation_energy_eV_per_atom": -1.998, "energy_above_hull_meV_per_atom": 24, "cohesive_energy_eV_per_atom": 5.6, "band_gap_eV": 0.0, "states_at_fermi_level_per_eV_per_atom": 0.52, "unenhanced_sommerfeld_coefficient_mJ_per_K2_per_mol_of_atoms": 1.23, "density_g_per_cm3": 4.63, "volume_Å3_per_atom": 22.81, "magnetic_order": "ferromagnetic", "kind_of_order_is_decided_in_this_method": false, "net_moment_μB_per_formula_unit": 0.82, "dimensions_of_bonding": 3, "is_polar": false, "nearest_neighbours_Å": {"Y–S": 2.73}, "neighbours": {"Y1": "6 S at 2.76 Å [YS₆ octahedron]", "Y2": "3 S at 2.77 Å and 3 Y at 3.67 Å", "Y3": "6 S (3 at 2.73 and 3 at 2.77 Å) [YS₆ octahedron]", "S1": "6 Y (3 at 2.73 and 3 at 2.77 Å)", "S2": "6 Y (3 at 2.76 and 3 at 2.77 Å)"}, "lowest_mixture_of_other_formulas": [{"formula": "Y6S5", "space_group": "C2/m", "share_of_atoms": 0.978, "formation_energy_eV_per_atom": -2.068, "structure_is_from": "Alexandria"}, {"formula": "Y", "share_of_atoms": 0.022}], "energy_above_that_mixture_meV_per_atom": 24}, "notes_on_the_results": {"notes": ["Through their 6 S, Y1 and Y3 each share edges with 12 Y, and corners with 6 Y (Y–S–Y 179 to 180°). Through its 3 S, Y2 shares edges with 3 Y, and corners with 9 Y (Y–S–Y 88 to 179°).", "The magnetic order is undecided, since a rougher run with opposed spins, which are slight within the atomic spheres, ended near or below parallel spins and wasn't followed up. DFT often gives a metal weak moments that the real one lacks, so this one's may not be real."]}, "run_times": {"relaxation_and_ground_state": ["r²SCAN single point, 7 runs (9 atoms): from 7 s (196 k-points, light settings) to 15 s (196 k-points, spin-polarised, light settings) on 4 vCPUs (AMD EPYC), summing to 83 s.", "r²SCAN single point, 4 runs (spin-polarised): from 14 s (9 atoms, 578 k-points) to 28 s (18 atoms, 100 k-points, light settings) on 16 vCPUs (AMD EPYC), summing to 84 s.", "r²SCAN relaxation, 2 runs (9 atoms, 200 k-points, 4 steps): 6 s and 11 s (spin-polarised) on 16 vCPUs (AMD EPYC).", "r²SCAN single point with band energies (9 atoms, 578 k-points, bands at 148 k-points, spin-polarised): 21 s on 16 vCPUs (AMD EPYC).", "Together these used 38 vCPU-minutes."]}}